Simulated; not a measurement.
{"material": "rock-salt MgO with 1 Be for Mg in 16 formula units, as a (001) film at +2% biaxial strain", "wanted": "its permittivity, soft modes and gap, as a capacitor's dielectric", "series": ["rock-salt MgO with 1 Be for Mg in 16 formula units, as a (001) film under biaxial strain: the strain changes", "rock-salt MgO with 1 Be for Mg in 16 formula units, as a (hkl) film at +2% biaxial strain: the film's plane changes", "rock-salt MgO with n times 1 Be for Mg, with its cations in a quasi-random order, as a (001) film at +2% biaxial strain: the share changes"], "method": "Plane-wave PAW DFT in VASP 6.6.1 (a patched build, r10), at 0 K and without spin, in a neutral periodic cell, Mg₁₅BeO₁₆. It has a cutoff of 600 eV, mostly the GW potentials, a correction for Pulay stress, and 16 k-points, moved a quarter of a step off Γ. The learned potential PET-MAD searched for distortions from 33 shaken starts, and PBEsol relaxed its lowest minimum. Each functional relaxed the atoms and the lattice itself, and went on downhill wherever a vibration at Γ was unstable, alone or with a strain, whose stiffness was taken from the learned potential. So only distortions with this cell's period were tried. The film is a bulk cell with no surfaces, which can stretch and shear out of its plane. Its strain is counted from the stress-free cell's lattice in the same functional, with the shear that its dopants' order gives it, and is positive in tension. Force constants are by central differences: along all 93 directions in PBEsol, and along the soft and polar ones (9 in r²SCAN+rVV10 and 10 in the LDA) in the others, with PBEsol's between the rest. Optical permittivities and Born charges are by perturbation theory, which VASP doesn't have for meta-GGAs. So each permittivity that is labelled r²SCAN+rVV10 has that functional's structure and forces, but PBEsol's optical part and Born charges on that structure. For fields of 1 MV/cm, the atoms are relaxed at fixed strain under the field's forces on their zero-field Born charges, with the symmetry that the field leaves. Gaps are on a finer mesh through Γ. A hybrid's is for the r²SCAN+rVV10 structure, as PBEsol's gap there plus the hybrid's change from it on a coarse mesh. The dielectric-dependent hybrid is PBE0 with its share of exact exchange set to 1 over PBEsol's mean optical permittivity there.", "definitions": "Permittivities are relative and at fixed strain, for one domain with classical ions at 0 K, and have no part from moving walls, hopping defects or carriers. a, b and c are the conventional axes of the ideal rock-salt structure, as this cell deforms them. Where it shears them, values along a, b and c are along the three perpendicular directions that lie nearest to them. A mean is a third of the trace. A numerical range is for every force constant being 0.1 eV/Å² stiffer or softer, and a permittivity is given as over a value where a direction that carries a dipole is too flat to resolve. The permittivity between two fields is the change in electric displacement over the change in field, each applied to the relaxed cell. An axis's soft mode is the lowest transverse vibration that gives at least a tenth of the ions' permittivity along it, or else the one that gives most. Where several give about a tenth, a slight change in the forces can change which that is. Even with no strain, a film's plane can split equal vibrations, and so their share. A negative frequency is an imaginary one. A polar distortion is one that allows a polarisation which the ions on their ideal sites wouldn't, and may be only a dopant's off-centring. Shifts are from the nearest ideal sites, less the anions' mean shift. Their polarisation has no part from the electrons, and includes that of the atoms that move around a dopant or vacancy, which isn't ferroelectricity. Space groups hold within 0.012 Å, and coordinations are Hoppe's effective ones. A cell's framework is the bonds of the cations on Mg's sites, up to 1.3 times each one's mean length. The cell counts as its phase while it keeps most of the ideal framework's bonds, gains few others, and keeps roughly its shape, so it may be tilted, distorted, or rebuilt around a dopant.", "known_errors": ["Against measurements, where the first method is judged by marks that were set beforehand. In these checks alone, a cell with any polar distortion counts as having a 1/ε of 0, since none of the measured crystals is ferroelectric.", "1/ε of rock-salt oxides at room temperature, in r²SCAN+rVV10, PBEsol and the LDA: 4 values are off by a mean 20%, 32% and 29%, or with signs −18%, −32% and −27% (mark 20%). That passes.", "1/ε between undoped oxides or their axes, in r²SCAN+rVV10, PBEsol and the LDA: 20 changes are off by 23%, 24% and 26% of their mean size (mark 50%); the sign is right in 20, 20 and 20 of 20 (mark 80%). That passes. Scored again afterwards, with each polar cell's own permittivity: 20 changes are off by 24%, 26% and 26% of their mean size; the sign is right in 20, 19 and 20 of 20.", "1/ε with doping or alloying, in rutile, perovskites and MgO, where Al in rutile has only a sign, in r²SCAN+rVV10, PBEsol and the LDA: 7 changes are off by 132%, 122% and 136% of their mean size (mark 50%); the sign is right in 8, 5 and 7 of 10 (mark 80%). That misses. Scored again afterwards, with each polar cell's own permittivity: 7 changes are off by 62%, 72% and 63% of their mean size; the sign is right in 8, 6 and 7 of 10.", "Anatase's soft mode under strain, with no measurement on strained rutile, in r²SCAN+rVV10, PBEsol and the LDA: 3 changes are off by 113%, 121% and 62% of their mean size (mark 50%); the sign is right in 3, 3 and 3 of 3 (mark 100%). That misses.", "The permittivity in a field has no check against measurements for such oxides.", "Undoped oxides' soft modes at room temperature, in r²SCAN+rVV10, PBEsol and the LDA: 11 values are off by a mean 17%, 27% and 15%, or with signs −14%, −27% and −9% (mark 15%). That misses.", "Lattice constants from rutile to RuO₂, IrO₂ and SnO₂, in r²SCAN+rVV10, PBEsol and the LDA: 6 changes are off by 10%, 17% and 16% of their mean size (mark 20%); the sign is right in 6, 6 and 6 of 6 (mark 100%). That passes.", "Undoped oxides' lattice constants at room temperature, in r²SCAN+rVV10, PBEsol and the LDA: 12 values are off by a mean 0.2%, 0.3% and 1.2%, or with signs −0.2%, −0.3% and −1.2% (mark 0.5%). That passes.", "Undoped oxides' optical permittivity, which for the first method is PBEsol's on its structure, in r²SCAN+rVV10, PBEsol and the LDA: 7 values are off by a mean 15%, 16% and 15%, or with signs 15%, 16% and 15% (mark 10%). That misses.", "Undoped oxides' gaps, mostly optical ones, in HSE06, the dielectric-dependent hybrid, r²SCAN+rVV10, PBEsol and the LDA: 18 values are off by a mean 8%, 6%, 29%, 42% and 40%, or with signs −2.6%, 3.0%, −29%, −42% and −40% (mark 10%); 11 changes are off by 38%, 20%, 38%, 48% and 43% of their mean size (mark 50%); the sign is right in 10, 11, 10, 9 and 10 of 11 (mark 80%). That passes.", "Measured films of about Mg₁₃Be₃O₁₆ have a permittivity of 18 (Lee and others), nearly twice MgO's, which this method misses: r²SCAN+rVV10 gives about 9.6, against MgO's 9.5.", "A finer k-mesh moved a soft mode's force constant by up to 0.1 eV/Å² in rutile, anatase and SrTiO₃, which is about 3% of a permittivity of 100, and 30% of one of 1,000. Equivalent axes can differ by as much. Four cases were repeated whole on finer meshes, which moved their gaps by under 1%.", "In the first 63 repeats in Quantum ESPRESSO, with other potentials, PBEsol's 1/ε differed by a median 3%. Soft crystals differed more: KTaO₃'s permittivity was about 330 here and 2,500 there, and BaO's 109 and 75.", "A doped cell is one arrangement, and not an average over them. So the arrangement, and the cell's shape, can decide the sign of a change, and of a trend with the share.", "The learned potential slightly favours polar forms. Of the first 135 cells that were searched again from another seed, two ended lower, by 1 and 4 meV per formula unit. "], "static_permittivity_normal_to_the_film": {"r²SCAN+rVV10": 8.55, "PBEsol": 9.09, "LDA": 8.78}, "static_permittivity_along_a_b_c": {"r²SCAN+rVV10": [11.8, 11.8, 8.55], "PBEsol": [12.7, 12.7, 9.1], "LDA": [11.8, 11.8, 8.79]}, "mean_static_permittivity": {"r²SCAN+rVV10": 10.7, "PBEsol": 11.5, "LDA": 10.8}, "optical_permittivity_along_a_b_c": {"PBEsol on the r²SCAN+rVV10 structure": [3.23, 3.23, 3.16], "PBEsol": [3.25, 3.25, 3.18], "LDA": [3.18, 3.18, 3.12]}, "normal to the film": {"static_permittivity's_numerical_range": {"r²SCAN+rVV10": [8.51, 8.6], "PBEsol": [9.03, 9.16], "LDA": [8.72, 8.85]}, "permittivity_between_fields_of_±1_MV_per_cm": {"r²SCAN+rVV10": 8.56, "PBEsol": 9.1, "LDA": 8.79}, "polarisation_gained_in_each_field_uC_per_cm2": {"r²SCAN+rVV10": [0.67, 0.67], "PBEsol": [0.71, 0.72], "LDA": [0.69, 0.69]}, "energy_stored_in_each_field_J_per_cm3": {"r²SCAN+rVV10": [0.33, 0.34], "PBEsol": [0.36, 0.36], "LDA": [0.34, 0.35]}}, "soft_mode_along_a_b_c_per_cm": {"r²SCAN+rVV10": [339, 339, 419], "PBEsol": [343, 343, 400], "LDA": [338, 338, 482]}, "its_share_of_the_ions'_permittivity": {"r²SCAN+rVV10": [0.17, 0.17, 0.11], "PBEsol": [0.12, 0.12, 0.13], "LDA": [0.16, 0.16, 0.27]}, "the_cell's_lowest_and_highest_optical_vibration_per_cm": {"PBEsol": [177, 700]}, "gap_eV": {"r²SCAN+rVV10": 5.32, "PBEsol": 4.28, "LDA": 4.65, "HSE06": 6.23, "dielectric-dependent hybrid": 7.6}, "dielectric-dependent_hybrid's_share_of_exact_exchange": 0.312, "space_group": {"r²SCAN+rVV10": "Cm, with a polar distortion", "PBEsol": "Cm, with a polar distortion", "LDA": "Cm, with a polar distortion"}, "a_b_c_A": {"r²SCAN+rVV10": [4.258, 4.258, 4.126], "PBEsol": [4.281, 4.281, 4.145], "LDA": [4.229, 4.229, 4.098]}, "angles_deg": {"r²SCAN+rVV10": [90.2, 89.8, 90.2], "PBEsol": [90.2, 89.8, 90.2], "LDA": [90.2, 89.8, 90.2]}, "volume_per_formula_unit_A3": {"r²SCAN+rVV10": 18.7, "PBEsol": 18.99, "LDA": 18.33}, "mean_polar_shift_of_Mg_along_a_b_c_A": {"r²SCAN+rVV10": [0.022, -0.022, 0.015], "PBEsol": [0.023, -0.023, 0.015], "LDA": [0.021, -0.021, 0.014]}, "polarisation_of_the_ions'_shifts_by_formal_charges_uC_per_cm2": {"r²SCAN+rVV10": 12.4, "PBEsol": 12.3, "LDA": 11.8}, "as_a_film": {"normal_along_a_b_c": [0.0, 0.0, 1.0], "mean_stress_in_the_plane_GPa": {"r²SCAN+rVV10": 5.7, "PBEsol": 5.1, "LDA": 5.8}, "energy_over_the_stress-free_cell_meV_per_formula_unit": {"r²SCAN+rVV10": 13.6, "PBEsol": 12.4, "LDA": 13.4}}, "what_explains_them_in_r²SCAN+rVV10": {"by_element": {"Mg": {"mean_bond_A": 2.102, "shortest_bond_A": 2.015, "coordination": 5.9, "largest_shift_A": 0.1, "mean_PBEsol_born_charge_along_a_b_c_e": [1.98, 1.98, 1.95]}, "Be": {"mean_bond_A": 1.659, "shortest_bond_A": 1.657, "coordination": 3.0, "largest_shift_A": 0.65, "mean_PBEsol_born_charge_along_a_b_c_e": [1.97, 1.97, 2.06]}, "O": {"largest_shift_A": 0.16, "mean_PBEsol_born_charge_along_a_b_c_e": [-1.98, -1.98, -1.96]}}, "framework's_bonds": {"ideal": 96, "lost": 3, "new": 0}, "valence_edge": {"over_the_mean_potential_at_the_oxygen_cores_eV": 121.45, "elements'_shares": {"O": 0.98}}, "conduction_edge": {"over_the_mean_potential_at_the_oxygen_cores_eV": 126.76, "elements'_shares": {"O": 0.5, "Mg": 0.44, "Be": 0.06}}}, "changes": {"from": "rock-salt MgO with 1 Be for Mg in 16 formula units, as a (001) film at 0% biaxial strain", "1000 over the static permittivity normal to the film": {"r²SCAN+rVV10": 14.9, "PBEsol": 14.6, "LDA": 13.4, "methods_agree_on_the_sign": "yes"}, "1000 over the mean static permittivity": {"r²SCAN+rVV10": -8.5, "PBEsol": -8.3, "LDA": -7.7, "methods_agree_on_the_sign": "yes"}, "the permittivity between fields of ±1 MV/cm normal to the film": {"r²SCAN+rVV10": -1.24, "PBEsol": -1.4, "LDA": -1.16, "methods_agree_on_the_sign": "yes"}, "the gap, in eV": {"r²SCAN+rVV10": -0.27, "PBEsol": -0.25, "LDA": -0.28, "HSE06": -0.29, "dielectric-dependent hybrid": -0.33, "methods_agree_on_the_sign": "yes"}}, "r²SCAN+rVV10_structure": {"cell_A": [[4.26, 4.24, 4.126], [4.24, 4.26, -4.126], [-4.276, 4.276, -4.142]], "fractional_positions": {"Mg": "0.2489 0.9942 0.7466; 0.0050 0.2516 0.2444; 0.0069 0.9977 0.0101; 0.9988 0.7444 0.7576; 0.9932 0.5068 0.4889; 0.5058 0.2511 0.7466; 0.2484 0.4950 0.2444; 0.2505 0.7495 0.5016; 0.4937 0.0063 0.4887; 0.7454 0.0060 0.2526; 0.7505 0.2495 0.5016; 0.7556 0.5012 0.7576; 0.4940 0.7546 0.2526; 0.5023 0.4931 0.0101; 0.7470 0.7530 0.9993", "Be": "0.2452 0.2548 0.9130", "O": "0.0028 0.9949 0.5086; 0.0217 0.2512 0.7641; 0.9936 0.5064 0.0001; 0.4775 0.0225 0.9924; 0.2496 0.9878 0.2629; 0.5051 0.4972 0.5086; 0.9963 0.7510 0.2525; 0.2488 0.4783 0.7641; 0.2496 0.2504 0.4996; 0.5122 0.2504 0.2629; 0.7529 0.0006 0.7560; 0.4994 0.7471 0.7560; 0.2502 0.7490 0.0019; 0.7490 0.5037 0.2525; 0.7510 0.2498 0.0019; 0.7490 0.7510 0.5002"}}, "run_times": ["a search with the learned potential PET-MAD, 2 runs (32 atoms): 52 to 79 s each on 16 vCPUs (AMD EPYC, Intel Xeon).", "PBEsol relaxation in VASP, 4 runs (32 atoms): 68 to 150 s each on 32 vCPUs (AMD EPYC, Intel Xeon).", "PBEsol forces on displaced atoms in VASP, 11 runs (32 atoms): 297 to 604 s each on 32 vCPUs (AMD EPYC, Intel Xeon).", "r²SCAN+rVV10 relaxation in VASP, 2 runs (32 atoms): 354 to 928 s each on 32 vCPUs (AMD EPYC).", "PBEsol permittivity and Born charges by perturbation theory in VASP, 3 runs (32 atoms): 262 to 313 s each on 32 vCPUs (AMD EPYC, Intel Xeon).", "r²SCAN+rVV10 forces on displaced atoms in VASP, 11 runs (32 atoms): 279 to 698 s each on 32 vCPUs (AMD EPYC, Intel Xeon).", "r²SCAN+rVV10 relaxation under constant forces in VASP, 2 runs (32 atoms): 446 to 520 s each on 32 vCPUs (AMD EPYC).", "r²SCAN+rVV10 levels on a fine mesh in VASP (32 atoms): 282 s on 32 vCPUs (AMD EPYC).", "PBEsol relaxation under constant forces in VASP, 2 runs (32 atoms): 78 to 105 s each on 32 vCPUs (AMD EPYC).", "PBEsol levels on a fine mesh in VASP, 3 runs (32 atoms): 81 to 110 s each on 32 vCPUs (AMD EPYC).", "LDA relaxation in VASP, 2 runs (32 atoms): 83 to 99 s each on 32 vCPUs (AMD EPYC, Intel Xeon).", "LDA forces on displaced atoms in VASP, 5 runs (32 atoms): 84 to 336 s each on 32 vCPUs (AMD EPYC, Intel Xeon).", "LDA permittivity and Born charges by perturbation theory in VASP (32 atoms): 289 s on 32 vCPUs (Intel Xeon).", "LDA relaxation under constant forces in VASP, 2 runs (32 atoms): 63 to 74 s each on 32 vCPUs (Intel Xeon).", "LDA levels on a fine mesh in VASP (32 atoms): 111 s on 32 vCPUs (AMD EPYC).", "HSE06 single point in VASP, 2 runs (32 atoms): 507 to 1,023 s each on 32 vCPUs (AMD EPYC).", "dielectric-dependent hybrid single point in VASP (32 atoms): 462 s on 32 vCPUs (Intel Xeon)."]}